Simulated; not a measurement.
{"formula": "La7GaCl12", "space_group": "R-3", "property": "magnetic ground state among collinear orders", "method": {"name": "r²SCAN+rVV10", "program": "dft", "known_error": "On insulators without a U in our tests, it told rightly whether a magnet has a net moment or is an antiferromagnet in 124 of 135, missed measured ordered moments by 0.4 μB on average, and gave an order to 9 of 22 that really have none. Its competing phases and elements may have used any of our builds. Put on one zero, their energies agreed within 0.13 meV per atom in nine of ten, but about one magnetic run in fifty ended in another state."}, "notes": ["The moments are spins alone, and a site's is that within a sphere whose radius is about 0.4 of its atom's shortest bond.", "A label such as La1 counts that element's sites, in the structure's order."], "caution": "Some of these results are doubtful; see the notes after them.", "values": {"magnetic_order": "antiferromagnetic", "kind_of_order_is_decided_in_this_method": true, "net_moment_μB_per_formula_unit": 0.0, "site_moments_μB": {"La1": [0.43, -0.43], "La2": [0.07, -0.07]}, "list_of_orders": [{"order": "the ground state's order (spins opposed in all of the La1–La1 pairs at 8.97 Å and 1/3 at 9.36 Å)", "energy_meV_per_magnetic_atom": -3.8}, {"order": "spins opposed in all of the La1–La1 pairs at 8.97 Å and all at 9.36 Å", "energy_meV_per_magnetic_atom": -3.8}, {"order": "spins opposed in none of the La1–La1 pairs at 8.97 Å and 2/3 at 9.36 Å", "energy_meV_per_magnetic_atom": -0.1}, {"order": "parallel spins", "energy_meV_per_magnetic_atom": 0}]}, "structure": {"cell": {"a": 15.36, "c": 8.97}, "sites": [["La", "3a", 0, 0, 0], ["La", "18f", 0.0368, 0.1703, 0.3012], ["Ga", "3b", 0, 0, 0.5], ["Cl", "18f", 0.0389, 0.5806, 0.1635], ["Cl", "18f", 0.0419, 0.1908, 0.8534]], "relaxed_in": "r²SCAN+rVV10", "starting_structure": "a calculated one from the Alexandria database"}, "ground_state": {"method": "r²SCAN+rVV10", "program": "dft", "energy_above_hull_meV_per_atom": 69}, "notes_on_the_results": {"notes": ["By their coarse meshes of k-points, the list's energies can be several meV off.", "Spins are opposed in all of the La1–La1 pairs at 8.97 Å and in 1/3 at 9.36 Å. The spins form alternating (101) layers, 7.4 Å apart. With its spins parallel, the net moment is 2.00 μB per formula unit, which counts the spin outside the spheres too.", "This is the lowest state found from five collinear starts. The list's distances and energies, per magnetic atom, are from rougher runs with fewer k-points, on the structure relaxed from parallel spins. With the full k-points, and relaxed only where that promised a gain, this state lies 4.3 meV per magnetic atom below parallel spins. Relaxing this order promised next to no gain, so its structure is the one to which the parallel start relaxed. The list leaves out the state without moments, which lies at +416. The atoms that count as magnetic here are 1/7 of the La.", "In r²SCAN+rVV10, a gap as narrow as this crystal's is often half the real one, or less."]}}